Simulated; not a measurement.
{"formula": "BaAuGe2", "space_group": "Cmcm", "property": "electric field gradients and quadrupole couplings", "method": {"name": "r²SCAN", "program": "dft", "known_error": "These runs use's own PAW data, which differ from the ground state's."}, "notes": ["The gradients are for atoms at rest. Vzz is the tensor's principal value of largest size. A coupling is the size of eQVzz/h, for the isotope's tabulated quadrupole moment Q (Stone, IAEA, INDC(NDS)-0833, 2021). A site's number counts its element's sites in the structure's order.", "Spin–orbit coupling is left out, which can move the gradients at and beside Au. In our tests it moved some heavy elements' by next to nothing, and Bi's in Bi₂Se₃ by over half."], "caution": "Some of these results are doubtful; see the notes after them.", "values": {"sites": {"Ba": {"Vzz_1e21_V_per_m2": 2.51, "asymmetry": 0.68, "isotope": "137Ba", "quadrupole_coupling_size_MHz": 14.3, "highest_NQR_line_MHz": 7.69}, "Au": {"Vzz_1e21_V_per_m2": 8.32, "asymmetry": 0.07, "Vzz_axis": "along a", "isotope": "197Au", "quadrupole_coupling_size_MHz": 110, "highest_NQR_line_MHz": 55.1}, "Ge1": {"Vzz_1e21_V_per_m2": 7.17, "asymmetry": 0.89, "isotope": "73Ge", "quadrupole_coupling_size_MHz": 34.0, "highest_NQR_line_MHz": 5.28}, "Ge2": {"Vzz_1e21_V_per_m2": -10.2, "asymmetry": 0.85, "isotope": "73Ge", "quadrupole_coupling_size_MHz": 48.5, "highest_NQR_line_MHz": 7.58}}}, "structure": {"cell": {"a": 4.824, "b": 18.37, "c": 4.47}, "sites": [["Ba", "4c", 0, 0.107, 0.25], ["Au", "4c", 0, 0.3212, 0.25], ["Ge", "4c", 0, 0.4633, 0.25], ["Ge", "4c", 0, 0.7517, 0.25]], "relaxed_in": "r²SCAN", "starting_structure": "a calculated one from the Alexandria database"}, "ground_state": {"method": "r²SCAN", "program": "dft", "energy_above_hull_meV_per_atom": 28, "magnetic_order": "none"}, "notes_on_the_results": {"notes": ["By Löwdin's projections in the DFT code, Au's d orbitals hold 9.54 electrons, and dxy + dx²−y² − (dxz + dyz)/2 − dz² is +0.01, with z along the axis of Vzz. These counts move charge from anions to cations, so they compare only between sites with like neighbours, and to about 0.03 electron. A positive imbalance makes Vzz more positive, but uneven p orbitals, which aren't counted, often outweigh it.", "The gradient at Au is less sure than the known error says. Those of linear gold(I) were 11 to 38% too small, and those of square-planar gold(III) up to 1.9 mm/s off, most of all where the measured one is near zero.", "At Ba, Ge1 and Ge2, a coarser mesh of k-points may change the gradient by up to a quarter, or by 0.04 × 10²¹ V/m² where it is small.", "Where the asymmetry is near 1, Vzz's sign and axis say little.", "The remaining notes are on the crystal's structure and ground state.", "Another structure of this formula, one built by analogy with a form of BaLaSi₂, in space group Cmcm too but with its atoms arranged differently, lies 19 meV per atom below the crystal."]}, "run_times": {"this_property": ["r²SCAN single point with electric field gradients (8 atoms, 1,944 k-points): 2.4 min on 4 vCPUs (Intel Xeon).", "r²SCAN single point with electric field gradients on a coarser k-mesh as a check (8 atoms, 1,080 k-points): 79 s on 4 vCPUs (Intel Xeon).", "r²SCAN single point (8 atoms, 448 k-points): 30 s on 4 vCPUs (AMD EPYC).", "Together these used 17 vCPU-minutes."]}}